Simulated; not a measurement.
{"formula": "Ca2Pd3AgSb4", "space_group": "P-4m2", "property": "relaxed structure and formation energy", "method": {"name": "r²SCAN", "program": "dft", "known_error": "On compounds other than oxides and halides in our tests, it missed measured formation enthalpies by 0.06 eV per atom and volumes by 1.6% on average. Its competing phases and elements may have used any of our builds. Put on one zero, their energies agreed within 0.13 meV per atom in nine of ten, but about one magnetic run in fifty ended in another state."}, "notes": ["A learned potential took the relaxation's first steps, and DFT finished it. No distortion of lower symmetry was looked for, except any that an order of spins or orbitals brings, so the crystal may be unstable against one.", "The values with spin–orbit coupling rest on a further run, with no atom moved. All the others leave it out.", "The hull is built from a list of measured and predicted phases of these elements, in the same method. Most of those were relaxed by a learned potential and then loosely by DFT, which in a few left the potential's cell as it was.", "In our tests the cohesive energies of 22 transition metals missed by 0.4 eV per atom on average, and a compound carries its elements' errors in proportion.", "The states at the Fermi level are averaged over about 0.1 eV.", "A label such as Pd1 counts that element's sites, in the structure's order.", "Our list of phases has no other structure of this formula, so none was compared."], "values": {"formation_energy_eV_per_atom": -0.665, "energy_above_hull_meV_per_atom": 53, "cohesive_energy_eV_per_atom": 3.62, "band_gap_eV": 0.0, "states_at_fermi_level_per_eV_per_atom": 0.31, "unenhanced_sommerfeld_coefficient_mJ_per_K2_per_mol_of_atoms": 0.73, "density_g_per_cm3": 7.15, "volume_Å3_per_atom": 23.1, "magnetic_order": "none", "formation_energy_with_spin_orbit_eV_per_atom": -0.66, "band_gap_with_spin_orbit_eV": 0.0, "states_at_fermi_level_with_spin_orbit_per_eV_per_atom": 0.31, "dimensions_of_bonding": 3, "is_polar": false, "nearest_neighbours_Å": {"Pd–Sb": 2.6, "Ag–Sb": 2.75, "Ca–Sb": 3.4}, "neighbours": {"Ca": "8 Sb (4 at 3.40 and 4 at 3.70 Å), 6 Pd (2 at 3.52 and 4 at 3.53 Å) and 2 Ag at 3.52 Å [1 more Sb at 4.25 Å]", "Pd1": "4 Sb at 2.75 Å, 4 Ag at 3.21 Å and 4 Ca at 3.52 Å", "Pd2": "5 Sb (1 at 2.60 and 4 at 2.70 Å) and 4 Ca at 3.53 Å", "Ag": "4 Sb at 2.75 Å, 4 Pd at 3.21 Å and 4 Ca at 3.52 Å", "Sb1 and Sb2": "4 Pd at 2.70 Å, 4 Sb at 3.21 Å and 4 Ca at 3.70 Å [distorted cuboctahedron]", "Sb3": "3 Pd (1 at 2.60 and 2 at 2.75 Å), 2 Ag at 2.75 Å and 4 Ca at 3.40 Å"}, "lowest_mixture_of_other_formulas": [{"formula": "PdSb", "space_group": "P6_3/mmc", "share_of_atoms": 0.4, "formation_energy_eV_per_atom": -0.429, "structure_is_from": "the Materials Project"}, {"formula": "CaPdSb", "space_group": "Pnma", "share_of_atoms": 0.3, "formation_energy_eV_per_atom": -1.014, "structure_is_from": "the Materials Project"}, {"formula": "CaAgSb", "space_group": "P-62m", "share_of_atoms": 0.3, "formation_energy_eV_per_atom": -0.808, "structure_is_by_analogy": true}], "energy_above_that_mixture_meV_per_atom": 53}, "structure": {"cell": {"a": 4.535, "c": 11.232}, "sites": [["Ca", "2g", 0, 0.5, 0.2392], ["Pd", "1a", 0, 0, 0], ["Pd", "2g", 0, 0.5, 0.6299], ["Ag", "1b", 0.5, 0.5, 0], ["Sb", "1c", 0.5, 0.5, 0.5], ["Sb", "1d", 0, 0, 0.5], ["Sb", "2g", 0, 0.5, 0.861]], "relaxed_in": "r²SCAN", "before_relaxation": {"source": "a calculated one from the Alexandria database", "space_group": "P-4m2", "cell": {"a": 4.553, "c": 11.374}, "sites": [["Ca", "2g", 0, 0.5, 0.2376], ["Pd", "1a", 0, 0, 0], ["Pd", "2g", 0, 0.5, 0.6317], ["Ag", "1b", 0.5, 0.5, 0], ["Sb", "1c", 0.5, 0.5, 0.5], ["Sb", "1d", 0, 0, 0.5], ["Sb", "2g", 0, 0.5, 0.8612]]}}, "notes_on_the_results": {"notes": ["The formation energy is relative to fcc Ca, fcc Pd (ferromagnetic in r²SCAN, unlike the real metal; the moments lower that metal by about 10 meV per Pd atom), fcc Ag and rhombohedral Sb.", "The CaAgSb in the mixture lies 7 meV per atom below a measured form, which is in space group Pnma (COD 1509165).", "No lower state came from starting with parallel spins."]}, "run_times": {"relaxation_and_ground_state": ["The learned potential PET-MAD, first guess at the structure, which DFT may not use (10 atoms): 14 s on 4 vCPUs (AMD EPYC).", "r²SCAN single point, 5 runs (10 atoms): from 16 s (128 k-points, light settings) to 33 s (384 k-points) on 4 vCPUs (AMD EPYC), summing to 1.9 min.", "r²SCAN relaxation (10 atoms, 192 k-points, 4 steps): 13 s on 16 vCPUs (AMD EPYC).", "r²SCAN single point with band energies (10 atoms, 196 k-points, bands at 111 k-points): 22 s on 16 vCPUs (AMD EPYC).", "r²SCAN single point with density of states (10 atoms, 147 k-points, 1,176-point k-mesh for the density of states): 16 s on 16 vCPUs (AMD EPYC).", "r²SCAN+SOC single point with density of states (10 atoms, 147 k-points, 1,176-point k-mesh for the density of states): 55 s on 16 vCPUs (AMD EPYC).", "Together these used 37 vCPU-minutes."]}}